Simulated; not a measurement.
{"formula": "ZrZn11Ga", "space_group": "C2/m", "property": "optical response and colour of a metal", "method": {"name": "r²SCAN", "program": "dft", "known_error": "In our tests on 21 metals, its reflectance near 633 nm missed the measured one by 4 percentage points in the median, but by 19 to 28 in copper, TiN and AuAl₂, and in an earlier test by 38 in VN."}, "notes": ["The spectrum is that of independent particles, without local fields or spin–orbit coupling. The free electrons' damping isn't calculated, but taken as 0.1 eV. The transitions between bands are smeared by 0.1 eV, and their lifetimes, which would smooth peaks and dips, are left out.", "A reflectance is a flat surface's at normal incidence, and the colour is that of its mirror reflection in daylight. They and ε are means over polarisations. The film is free-standing and has that mean ε, and the sunlight is AM1.5G. The sphere is far smaller than the wavelength, and a value for a range is a mean over photon energy.", "The lowest plasmon is taken as the first energy at which ε₁ rises through zero with an ε₂ under 2, or under 5 if that zero is sharp. The strongest peak of energy loss can lie far higher. Over 8 eV ε₁ often grazes zero, so the plasmon can be many eV wide, and another zero could have counted. Its energy hasn't been tested against measurement."], "values": {"unscreened_plasma_energy_of_free_electrons_eV": 5.02, "least_unscreened_plasma_energy_over_polarisations_eV": 4.75, "polarisation_of_plasmon_and_onset": "in the direction in which the crystal conducts best", "lowest_plasmon_eV": 13.41, "interband_onset_eV": null, "reflectance_percent": {"450 nm": 67, "550 nm": 64, "633 nm": 59, "650 nm": 59}, "permittivity_at_633_nm": {"ε1": 11, "ε2": 35}, "interband_ε2": {"0.5 eV": 43, "0.75 eV": 31, "1 eV": 31, "1.25 eV": 32, "1.5 eV": 35, "2 eV": 36, "3 eV": 29, "5 eV": 5.1}, "colour_CIELAB": {"L*": 84, "a*": -2, "b*": -3, "C*": 4}, "sunlight_absorbed_by_an_opaque_piece_percent": 37, "daylight_through_a_10_nm_film_percent": 9, "width_of_hyperbolic_range_eV": 0.0, "absorption_of_a_small_sphere_in_water_um2_per_um3": {"400 to 700 nm": 6.9, "700 to 1350 nm": 3.6}, "mean_interband_ε2_from_800_to_2500_nm": 33}, "structure": {"cell": {"a": 5.195, "b": 12.165, "c": 6.6, "beta": 113.24}, "sites": [["Zr", "2a", 0, 0, 0], ["Zn", "2d", 0, 0.5, 0.5], ["Zn", "4e", 0.25, 0.25, 0], ["Zn", "8j", 0.1013, 0.3932, 0.2113], ["Zn", "8j", 0.1831, 0.1774, 0.3511], ["Ga", "2c", 0, 0, 0.5]], "relaxed_in": "r²SCAN", "starting_structure": "a calculated one from the Alexandria database"}, "ground_state": {"method": "r²SCAN", "program": "dft", "energy_above_hull_meV_per_atom": 38, "magnetic_order": "none"}, "notes_on_the_results": {"notes": ["The free electrons' plasma energy is 5.02 eV (5.5 along a, 4.8 perpendicular to the ab plane and 4.7 along b). The plasmon is given for light polarised in the direction in which the crystal conducts best. That polarisation's ε₁ first rises through zero at 1.30 eV, but with an ε₂ of 34 that is too damped to count as a plasmon. The lowest zero that is sharp, or has little loss, is the plasmon at 13.41 eV.", "Up to 8 eV, the mean ε₂ of the transitions between bands has a local peak of 43 at 2.3 eV. For light polarised in the direction in which the crystal conducts best, the ε₂ of the transitions between bands is already over 1 at 0.3 eV, the lowest energy that is looked at, so no onset is given. A clear window, in which it stays under 1 just above the plasmon, is looked for only where the plasmon lies under 5 eV.", "The absorption of a small sphere of it in water has no strong, clear peak between 0.5 and 5 eV, but rises to 45 μm² per μm³ by 5 eV. The sphere's plasmon needs ε₁ near −3.5 and a small ε₂.", "From 0.87 eV to 1.30 eV, ε₁ is negative for one polarisation and positive for another, and that is the widest of several such stretches. But to count as hyperbolic it has to be larger in size than ε₂ in both, and no such range is 0.05 eV wide. Within that stretch it comes nearest at 0.96 eV, where ε is −9.7 + 49i at 3° from a and 9.0 + 26i nearly perpendicular to the ab plane."]}, "run_times": {"this_property": ["r²SCAN single point with independent-particle optics (13 atoms, 375 k-points, 144 bands, k·p interpolation between the k-points): 55 s on 16 vCPUs (AMD EPYC)."]}}